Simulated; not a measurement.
{"formula": "Nb3Rh2In3", "space_group": "P-62m", "property": "orbital make-up of the electronic states", "method": {"name": "r²SCAN, with Löwdin's projections of the states", "program": "our DFT code", "known_error": "In our tests on 61 crystals, our DFT code and VASP agreed within 0.05 eV on a centre and 1 point on a share nine times in ten, but another choice of orbitals often changes a share by 10 to 60% of itself, and typically moves a centre by 0.1 eV, or by 0.3 for an early metal's d and 0.7 for a metal's p."}, "notes": ["Our DFT code projects the states on free atoms' orbitals, made orthogonal by Löwdin's method, and our own script averages over energy, so counts and shares are approximate.", "A shell's centre is the mean energy of the middle 80% of its filled states, over all its element's atoms, and its marks are the means around their 10% and 90% points. Its count includes its share of the bonds, so a formally empty shell has one too.", "Energies are from the Fermi level, and states are counted down to −12 eV, or −17 for Nb 4d, In 5s and In 5p. A shell may have gaps between its marks, so its centre is a mean and needn't be a level. Weight in a distant band can pull a mark far out, and the centre too.", "Densities of states are of both spins, and are converged to about 5%, except beside narrow peaks and in dips. Those at the Fermi level are averaged over about 0.1 eV, so beside a steep edge they take in its tail.", "The rest of the states lies in shells that aren't named, such as most elements' outer s, or in no orbital, as between the atoms. Most metals' empty p shells aren't projected on, so their neighbours' counts and shares take in part of that weight.", "These states are calculated without spin–orbit coupling, which would split In 5p."], "values": {"filled_shells": {"Nb 4d": {"electrons_per_atom": 4.2, "centre_eV": -2.47, "lower_mark_eV": -5.1, "upper_mark_eV": -0.5}, "Rh 4d": {"electrons_per_atom": 8.2, "centre_eV": -3.2, "lower_mark_eV": -4.6, "upper_mark_eV": -1.5}, "In 5s": {"electrons_per_atom": 1.0, "centre_eV": -6.45, "lower_mark_eV": -9.0, "upper_mark_eV": -2.3}, "In 5p": {"electrons_per_atom": 2.2, "centre_eV": -3.43, "lower_mark_eV": -7.2, "upper_mark_eV": -0.9}}, "states_at_the_fermi_level_per_eV_per_atom": 0.42, "mean_states_per_eV_per_atom_in_ranges_from_the_fermi_level": {"−1.5 to 0 eV": 0.65, "−0.3 to 0 eV": 0.37, "0 to 0.3 eV": 0.71, "0 to 1.5 eV": 0.81}, "shares_at_the_fermi_level_percent": {"Nb 4d": 62, "Rh 4d": 21, "In 5p": 11, "In 5s": 3, "the rest": 3}, "states_at_the_fermi_level_per_eV_per_atom_of_its_element": {"Nb 4d": 0.7, "Rh 4d": 0.36, "In 5s": 0.033, "In 5p": 0.12}}, "structure": {"cell": {"a": 7.543, "c": 2.955}, "sites": [["Nb", "3f", 0.4001, 0, 0], ["Rh", "2d", "1/3", "2/3", 0.5], ["In", "3g", 0.7592, 0, 0.5]], "relaxed_in": "r²SCAN", "starting_structure": "a calculated one from the Alexandria database"}, "ground_state": {"method": "r²SCAN", "program": "our DFT code", "energy_above_hull_meV_per_atom": 76, "magnetic_order": "none"}, "notes_on_the_results": {"notes": ["Within 1.5 eV of the Fermi level the density of states, per eV and atom and averaged over about 0.1 eV, is highest (1.13) at +1.35 eV. Within 1.5 eV of the Fermi level it is lowest (0.35) at −0.25 eV."]}, "run_times": {"this_property": ["Our DFT code, r²SCAN single point with density of states (8 atoms, 432 k-points, 2,200-point k-mesh for the density of states): 1.7 min on 4 vCPUs (Intel Xeon)."]}}